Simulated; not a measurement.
{"formula": "Bi6Cr2O15", "space_group": "Ccc2", "property": "effective masses", "method": {"name": "r²SCAN without spin–orbit coupling or phonons, as the bare bands' conductivity masses, averaged over each edge's carriers at 300 K", "program": "The DFT code and BoltzTraP2 26.3.1"}, "notes": ["A carrier's mass is the harmonic mean over directions.", "The distance to the next band is the least at one k-point, among the states within 0.1 eV of the edge.", "A density-of-states mass gives the effective density of states at 300 K, and can lie under the conductivity mass where a band isn't parabolic.", "Spin–orbit coupling on its heavy atoms can change the masses markedly.", "Coordinates of k are in the reciprocal axes of the conventional cell."], "caution": "Some of these results are doubtful; see the notes after them.", "structure": {"cell": {"a": 12.466, "b": 19.912, "c": 5.921}, "sites": [["Bi", "8d", 0.0993, 0.2015, -0.0005], ["Bi", "8d", 0.1081, 0.0642, 0.3989], ["Bi", "8d", 0.1817, 0.4326, 1], ["Cr", "8d", 0.131, 0.3378, 0.5285], ["O", "4a", 0, 0, 0.2231], ["O", "8d", 0.0104, 0.1568, 0.2768], ["O", "8d", 0.0493, 0.275, 0.5871], ["O", "8d", 0.0679, 0.4088, 0.5349], ["O", "8d", 0.1555, 0.097, 0.0517], ["O", "8d", 0.1867, 0.3279, 0.2794], ["O", "8d", 0.2245, 0.3408, 0.7301], ["O", "8d", 0.2478, 0.4982, 0.2642]], "relaxed_in": "r²SCAN", "starting_structure": "a calculated one from the Materials Project"}, "values": {"electron_mass_mₑ": 4.9, "electron_masses_by_direction_mₑ": {"along c": 2.1, "along b": 12, "along a": 16}, "electron_density_of_states_mass_mₑ": 3.6, "effective_density_of_conduction_states_at_300_K_per_cm3": 1.7e+20, "conduction_bottom_at": "Γ", "distance_to_the_next_conduction_band_eV": 0.05, "hole_mass_mₑ": 12, "hole_masses_by_direction_mₑ": {"along a": 7.0, "along c": 14, "along b": 29}, "hole_density_of_states_mass_mₑ": 8.5, "effective_density_of_valence_states_at_300_K_per_cm3": 6.2e+20, "valence_top_at": "near k = (0.6, 0, 0)", "distance_to_the_next_valence_band_eV": 0.0}, "ground_state": {"method": "r²SCAN", "program": "dft", "energy_above_hull_meV_per_atom": 0, "magnetic_order": "none"}, "notes_on_the_results": {"notes": ["The remaining notes are on the crystal's structure and ground state.", "Without spin–orbit coupling, a wide gap in r²SCAN of an oxide of Bi is typically within about 10% of the measured edge of absorption."], "on_the_method": {"known_error": "We have no test on bands as narrow as its electrons' and holes', whose masses depend strongly on the functional, and whose real carriers often hop as small polarons."}}, "run_times": {"this_property": ["r²SCAN single point with band energies, 4 runs (46 atoms, 16 k-points): from 35 s (bands at 24 k-points) to 36 min (bands at 320 k-points) on 16 vCPUs (AMD EPYC), summing to 43 min.", "r²SCAN single point with band energies (46 atoms, 16 k-points, bands at 1 k-point): 50 s on 4 vCPUs (AMD EPYC).", "BoltzTraP2, band interpolation and Boltzmann transport (46 atoms, 18 bands, 89 irreducible k-points): 4 s on 4 vCPUs (AMD EPYC).", "Together these used 12 vCPU-hours."]}}